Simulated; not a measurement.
{"formula": "ZnV2O6", "space_group": "C2/m", "property": "electronic permittivity and Born charges", "method": {"name": "HSE06 perturbation theory, with the ions held, on the structure from r²SCAN", "program": "dft", "known_error": "In our tests of HSE06 on 19 crystals without moments, the electronic permittivity was typically 2% from the measured one, and at worst 35% too low."}, "notes": ["The indices and the reflectance, at normal incidence, hold well below the gap and above the vibrations, and the polarisability is by Clausius and Mossotti's relation. A single permittivity is a mean over directions, and the single index and the reflectance follow from the mean electronic permittivity. The principal indices are listed lowest first, and the birefringence is their spread.", "Tensors have x along a and y in the plane of a and b, and a Born tensor is that of the atom at its site's listed position, with a row for each direction of the field. An element's sites are numbered in the structure's order.", "The structure's stability wasn't tested in HSE06.", "The remaining notes are on the crystal's structure and ground state.", "A measured crystal that otherwise matches it is reported with a distortion to a lower symmetry, which the calculated one lacks.", "In our tests on thirteen oxides of pentavalent V, the gap in r²SCAN was from 13% narrower than the measured one to 30% wider, and more often wider."], "values": {"electronic_permittivity": 4.79, "refractive_index": 2.19, "principal_refractive_indices": [2.06, 2.22, 2.281], "birefringence": 0.22, "reflectance_below_the_gap": 0.139, "electronic_polarisability_Å3_per_formula_unit": 13.4, "electronic_permittivity_tensor": [[4.93, 0, -0.01], [0, 5.2, 0], [-0.01, 0, 4.24]], "born_charges_e": [{"site": "Zn", "mean": 2.83, "tensor": [[3.17, 0, -0.89], [0, 2.39, 0], [0.55, 0, 2.95]]}, {"site": "V", "mean": 5.08, "tensor": [[5.12, 0, 0.7], [0, 6.35, 0], [-0.16, 0, 3.77]]}, {"site": "O1", "mean": -1.93, "tensor": [[-3.53, 0, 0.59], [0, -0.94, 0], [0.5, 0, -1.33]]}, {"site": "O2", "mean": -2.68, "tensor": [[-1.28, 0, 0.47], [0, -5.33, 0], [0.69, 0, -1.43]]}, {"site": "O3", "mean": -1.88, "tensor": [[-1.9, 0, -1.31], [0, -1.28, 0], [-1.31, 0, -2.47]]}]}, "structure": {"cell": {"a": 9.265, "b": 3.478, "c": 6.632, "beta": 110.34}, "sites": [["Zn", "2a", 0, 0, 0], ["V", "4i", 0.1959, 0, 0.6607], ["O", "4i", 0.0379, 0, 0.7276], ["O", "4i", 0.3059, 0, 0.4325], ["O", "4i", 0.3458, 0, 0.8888]], "relaxed_in": "r²SCAN", "starting_structure": "a calculated one from the Materials Project"}, "ground_state": {"method": "r²SCAN", "program": "dft", "energy_above_hull_meV_per_atom": 4, "magnetic_order": "none"}, "run_times": {"this_property": ["HSE06 single point (9 atoms, 50 k-points): 14 s on 16 vCPUs (AMD EPYC).", "HSE06 DFPT permittivity and Born charges with their ground state (9 atoms, 50 k-points, 72-point k-mesh for the field's response in a reduced basis, 32-point k-mesh for the exact exchange in that response): 8.6 min on 16 vCPUs (AMD EPYC).", "Together these used 2.4 vCPU-hours."]}}